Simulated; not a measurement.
{"formula": "Mg2HfTi", "space_group": "R3m", "property": "relaxed structure and formation energy", "method": {"name": "r²SCAN", "program": "dft", "known_error": "On alloys and other crystals with few anions or none in our tests, it missed measured formation enthalpies by 0.05 eV per atom and volumes by 1.5% on average. Its competing phases and elements may have used any of our builds. Put on one zero, their energies agreed within 0.13 meV per atom in nine of ten, but about one magnetic run in fifty ended in another state."}, "notes": ["A learned potential took the relaxation's first steps, and DFT finished it. No distortion of lower symmetry was looked for, except any that an order of spins or orbitals brings, so the crystal may be unstable against one.", "The values with spin–orbit coupling rest on a further run, with no atom moved. All the others leave it out.", "The hull is built from a list of measured and predicted phases of these elements, in the same method. Most of those were relaxed by a learned potential and then loosely by DFT, which in a few left the potential's cell as it was.", "In our tests the cohesive energies of 22 transition metals missed by 0.4 eV per atom on average, and a compound carries its elements' errors in proportion.", "The states at the Fermi level are averaged over about 0.1 eV.", "A label such as Mg1 counts that element's sites, in the structure's order.", "The formation energy is relative to hcp Mg, hcp Hf and ω-Ti (lower in r²SCAN than its usual form).", "Our list of phases has no other structure of this formula, so none was compared."], "structure": {"cell": {"a": 3.115, "c": 30.146}, "sites": [["Mg", "3a", 0, 0, 0], ["Mg", "3a", 0, 0, 0.4204], ["Hf", "3a", 0, 0, 0.5786], ["Ti", "3a", 0, 0, 0.8366]], "relaxed_in": "r²SCAN", "before_relaxation": {"source": "a calculated one from the Alexandria database", "space_group": "R3m", "cell": {"a": 3.124, "c": 30.197}, "sites": [["Mg", "3a", 0, 0, 0], ["Mg", "3a", 0, 0, 0.4205], ["Hf", "3a", 0, 0, 0.5784], ["Ti", "3a", 0, 0, 0.8364]]}}, "values": {"formation_energy_eV_per_atom": 0.076, "energy_above_hull_meV_per_atom": 84, "cohesive_energy_eV_per_atom": 3.54, "band_gap_eV": 0.0, "states_at_fermi_level_per_eV_per_atom": 0.49, "unenhanced_sommerfeld_coefficient_mJ_per_K2_per_mol_of_atoms": 1.15, "density_g_per_cm3": 5.41, "volume_Å3_per_atom": 21.12, "magnetic_order": "none", "formation_energy_with_spin_orbit_eV_per_atom": 0.074, "band_gap_with_spin_orbit_eV": 0.0, "states_at_fermi_level_with_spin_orbit_per_eV_per_atom": 0.5, "dimensions_of_bonding": 3, "is_polar": true, "nearest_neighbours_Å": {"Hf–Ti": 2.9, "Mg–Ti": 3.08, "Mg–Mg": 3.12}, "neighbours": {"Mg1": "9 Mg (6 at 3.12 and 3 at 3.18 Å) and 3 Hf at 3.21 Å [cuboctahedron]", "Mg2": "3 Ti at 3.08 Å and 9 Mg (6 at 3.12 and 3 at 3.18 Å) [cuboctahedron]", "Hf": "3 Ti at 2.90 Å, 6 Hf at 3.12 Å and 3 Mg at 3.21 Å [anticuboctahedron]", "Ti": "3 Hf at 2.90 Å, 3 Mg at 3.08 Å and 6 Ti at 3.12 Å [anticuboctahedron]"}, "lowest_mixture_of_other_formulas": [{"formula": "HfTi2", "space_group": "P6/mmm", "share_of_atoms": 0.375, "formation_energy_eV_per_atom": -0.017, "structure_is_from": "OQMD"}, {"formula": "Mg", "share_of_atoms": 0.375}, {"formula": "MgHf", "space_group": "P4/nmm", "share_of_atoms": 0.25, "formation_energy_eV_per_atom": -0.007, "structure_is_from": "Alexandria"}], "energy_above_that_mixture_meV_per_atom": 84}, "notes_on_the_results": {"notes": ["No lower state came from starting with parallel or opposed spins. The first, coarse run had moments, which died in the relaxation."]}, "run_times": {"relaxation_and_ground_state": ["The learned potential PET-MAD, first guess at the structure, which DFT may not use (4 atoms): 14 s on 4 vCPUs (AMD EPYC).", "r²SCAN single point, 8 runs: from 5 s (4 atoms, 432 k-points, light settings) to 41 s (8 atoms, 216 k-points, spin-polarised, light settings) on 4 vCPUs (AMD EPYC), summing to 2.1 min.", "r²SCAN single point (8 atoms, 256 k-points, spin-polarised, light settings): 13 s on 16 vCPUs (AMD EPYC).", "r²SCAN relaxation, 2 runs (4 atoms, 432 k-points, spin-polarised, 5 steps): 17 to 21 s each on 4 vCPUs (AMD EPYC).", "r²SCAN relaxation (4 atoms, 2,646 k-points, 5 steps): 18 s on 16 vCPUs (AMD EPYC).", "r²SCAN single point with band energies (4 atoms, 675 k-points, bands at 276 k-points): 23 s on 4 vCPUs (AMD EPYC).", "r²SCAN single point with density of states (4 atoms, 2,000 k-points): 26 s on 4 vCPUs (AMD EPYC).", "r²SCAN+SOC single point with density of states (4 atoms, 2,000 k-points): 24 s on 16 vCPUs (AMD EPYC).", "Together these used 30 vCPU-minutes."]}}